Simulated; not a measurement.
{"formula": "Ca4BiNSe", "space_group": "Cmcm", "property": "band gap", "method": {"name": "HSE06, without phonons or spin–orbit coupling, but for the values that name the coupling", "program": "dft", "known_error": "In our tests on 56 compounds of Tl, Pb or Bi, HSE06 without spin–orbit coupling missed the measured gap by 0.5 eV on average, and was usually too wide."}, "notes": ["The change that spin–orbit coupling makes to the gap is from HSE06 made self-consistent with it.", "In our tests on 16 gaps under 4 eV, HSE06 with the coupling was 0.2 eV narrower than measured on average, and it can be 1 eV narrower in an ionic crystal.", "Coordinates of k are in the reciprocal axes of the conventional cell."], "structure": {"cell": {"a": 6.67, "b": 15.609, "c": 6.694}, "sites": [["Ca", "4c", 0, 0.0895, 0.25], ["Ca", "4c", 0, 0.4051, 0.25], ["Ca", "8d", 0.25, 0.25, 0], ["Bi", "4c", 0, 0.6046, 0.25], ["N", "4c", 0, 0.247, 0.25], ["Se", "4c", 0, 0.8877, 0.25]], "relaxed_in": "r²SCAN+rVV10", "starting_structure": "a calculated one from the Alexandria database"}, "values": {"band_gap_eV": 1.52, "gap_type": "indirect", "valence_top_at": "Γ", "conduction_bottom_at": "zone-boundary point k = (0, 1, 0)", "least_direct_gap_eV": 1.78, "least_direct_gap_at": "Γ", "band_gap_with_spin_orbit_eV": 1.1, "least_direct_gap_with_spin_orbit_eV": 1.37}, "ground_state": {"method": "r²SCAN+rVV10", "program": "dft", "energy_above_hull_meV_per_atom": 92, "band_gap_eV": 1.09, "band_gap_with_spin_orbit_eV": 0.75, "magnetic_order": "none"}, "run_times": {"this_property": ["HSE06 single point (14 atoms, 48 k-points): 21 s on 16 vCPUs (AMD EPYC).", "HSE06 single point with band energies (14 atoms, 3×3×3 k-mesh, bands at 1 k-point): 18 s on 16 vCPUs (AMD EPYC).", "HSE06+SOC single point with band energies (14 atoms, 3×3×3 k-mesh, bands at 1 k-point): 58 s on 32 vCPUs (AMD EPYC).", "Together these used 41 vCPU-minutes."]}}